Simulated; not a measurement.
{"formula": "C5H22B11NSn", "space_group": "P-1", "property": "effective masses", "method": {"name": "r²SCAN+rVV10 without spin–orbit coupling or phonons, as the bare bands' conductivity masses, averaged over each edge's carriers at 300 K", "program": "The DFT code and BoltzTraP2 26.3.1"}, "notes": ["A carrier's mass is the harmonic mean over directions.", "The distance to the next band is the least at one k-point, among the states within 0.1 eV of the edge.", "A density-of-states mass gives the effective density of states at 300 K, and can lie under the conductivity mass where a band isn't parabolic.", "Spin–orbit coupling on its heavy atoms can change the masses markedly.", "Coordinates of k are in the reciprocal axes of the conventional cell.", "The remaining notes are on the crystal's structure and ground state.", "In a crystal of molecules, the gap in r²SCAN+rVV10 was typically 35 to 45% narrower than by G₀W₀ in our tests."], "caution": "Some of these results are doubtful; see the notes after them.", "structure": {"cell": {"a": 7.001, "b": 9.484, "c": 11.275, "alpha": 86.33, "beta": 87.89, "gamma": 70.28}, "sites": [["N", "2i", 0.0985, 0.1189, 0.2039], ["H", "2i", 0.0431, 0.5896, 0.8776], ["H", "2i", 0.0359, 0.8392, 0.0885], ["H", "2i", 0.0977, 0.1115, 0.657], ["H", "2i", 0.0858, 0.3429, -0.0125], ["H", "2i", 0.0922, 0.5739, 0.2631], ["H", "2i", 0.117, 0.8646, 0.6618], ["H", "2i", 0.1188, 0.6904, 0.7273], ["H", "2i", 0.1274, 0.2453, 0.4653], ["H", "2i", 0.2142, 0.4005, 0.0942], ["H", "2i", 0.1786, 0.4044, 0.393], ["H", "2i", 0.19, 0.651, 0.4986], ["H", "2i", 0.2018, 0.9851, 0.465], ["H", "2i", 0.2504, 0.9207, 0.8518], ["H", "2i", 0.2612, 0.7421, 0.9143], ["H", "2i", 0.2475, 0.3478, 0.812], ["H", "2i", 0.3397, 0.2168, 0.3649], ["H", "2i", 0.3334, 0.1224, 0.0972], ["H", "2i", 0.4175, 0.7551, 0.7905], ["H", "2i", 0.4255, 0.5702, 0.0823], ["H", "2i", 0.4354, 0.8886, 0.0508], ["H", "2i", 0.4556, 0.013, 0.7254], ["H", "2i", 0.4746, 0.5552, 0.6719], ["Sn", "2i", 0.4323, 0.2858, 0.5717], ["B", "2i", 0.0779, 0.8394, 0.3166], ["B", "2i", 0.1571, 0.8083, 0.1659], ["B", "2i", 0.1907, 0.654, 0.2693], ["B", "2i", 0.206, 0.9514, 0.24], ["B", "2i", 0.248, 0.7001, 0.4096], ["B", "2i", 0.2565, 0.8954, 0.3905], ["B", "2i", 0.3863, 0.6522, 0.1625], ["B", "2i", 0.3939, 0.838, 0.144], ["B", "2i", 0.4171, 0.3009, 0.7744], ["B", "2i", 0.4485, 0.5767, 0.3086], ["B", "2i", 0.4628, 0.895, 0.2771], ["C", "2i", 0.1018, 0.3453, 0.0836], ["C", "2i", 0.1061, 0.8047, 0.7461], ["C", "2i", 0.1841, 0.1887, 0.1299], ["C", "2i", 0.243, 0.2899, 0.4297], ["C", "2i", 0.2682, 0.8061, 0.8314]], "relaxed_in": "r²SCAN+rVV10", "starting_structure": "a measured one from the Crystallography Open Database"}, "values": {"electron_mass_mₑ": 6.6, "electron_masses_by_direction_mₑ": {"at 11° from a": 3.2, "at 19° from the normal to the ac plane": 11, "at 20° from c": 19}, "electron_density_of_states_mass_mₑ": 4.8, "effective_density_of_conduction_states_at_300_K_per_cm3": 2.7e+20, "conduction_bottom_at": "zone-boundary point k = (0, 0.5, 0.5)", "distance_to_the_next_conduction_band_eV": 0.07, "hole_mass_mₑ": 23, "hole_masses_by_direction_mₑ": {"at 24° from a": 15, "at 11° from [11−1]": 29, "at 20° from [1−1−1]": 38}, "hole_density_of_states_mass_mₑ": 13, "effective_density_of_valence_states_at_300_K_per_cm3": 1.2e+21, "valence_top_at": "zone-boundary point k = (0, 0.5, 0)", "distance_to_the_next_valence_band_eV": 0.0}, "ground_state": {"method": "r²SCAN+rVV10", "program": "dft", "energy_above_hull_meV_per_atom": 126, "magnetic_order": "none"}, "notes_on_the_results": {"notes": ["A check of the slopes at some points suggests that the interpolation makes the holes about 9% too heavy.", "The remaining notes are on the crystal's structure and ground state.", "Its volume ends 5% smaller than in the measured structure from which it began. The calculation leaves out thermal and zero-point expansion."], "on_the_method": {"known_error": "We have no test on crystals of molecules or on bands as narrow as its electrons' and holes', whose masses depend strongly on the functional, and whose real carriers often hop as small polarons."}}, "run_times": {"this_property": ["r²SCAN+rVV10 single point with band energies, 4 runs (80 atoms, 12 k-points): from 29 s (bands at 287 k-points) to 50 s (bands at 320 k-points) on 16 vCPUs, summing to 2.5 min.", "BoltzTraP2, band interpolation and Boltzmann transport (80 atoms, 6 bands, 293 irreducible k-points): 2 s on 4 vCPUs (Intel Xeon).", "Together these used 40 vCPU-minutes."]}}